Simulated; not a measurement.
{"formula": "Ag2ZnScF7", "space_group": "Imm2", "property": "Bader charges", "method": {"name": "r²SCAN, with Bader's analysis of the density", "program": "our DFT code", "known_error": "In our tests on over 100 crystals, our DFT code's and VASP's mean charges of an element differed by 0.01 e in the median, and by about 0.3 e at most, in perchlorates, where our DFT code's match a calculation with all the electrons."}, "notes": ["A Bader charge is not an oxidation state: in a salt it's usually smaller, and in an alloy it also counts how the atoms share the space.", "Our own script averages the atoms' charges, and gives any maximum of the density on a bond between two like atoms of a non-metal or metalloid to those atoms.", "The remaining notes are on the crystal's structure and ground state.", "r²SCAN puts Cu's and Ag's filled d levels too high, so such a compound's gap is typically 1 to 2 eV too narrow, and can close."], "structure": {"cell": {"a": 7.445, "b": 10.61, "c": 7.785}, "sites": [["Ag", "4c", 0.2431, 0, 0], ["Ag", "4d", 0, 0.2635, 0.2146], ["Zn", "4c", 0.2477, 0, 0.4661], ["Sc", "4d", 0, 0.2485, 0.7186], ["F", "2a", 0, 0, 0.3762], ["F", "2b", 0, 0.5, 0.0489], ["F", "4d", 0, 0.1552, 0.948], ["F", "4d", 0, 0.3474, 0.4932], ["F", "8e", 0.1979, 0.133, 0.6458], ["F", "8e", 0.1999, 0.3663, 0.7857]], "relaxed_in": "r²SCAN", "starting_structure": "a calculated one from the Materials Cloud three-dimensional crystals database, as copied in the data set Massive Atomic Diversity"}, "values": {"mean_charges_e": {"Ag": 0.81, "Zn": 1.54, "Sc": 2.25, "F": -0.77}, "mean_basin_volumes_Å3": {"Ag": 20.1, "Zn": 8.3, "Sc": 8.1, "F": 13.9}}, "ground_state": {"method": "r²SCAN", "program": "our DFT code", "energy_above_hull_meV_per_atom": 12, "magnetic_order": "none"}, "run_times": {"this_property": ["Our DFT code, r²SCAN single point with Bader charges (22 atoms, 5×5×5 k-mesh): 51 s on 4 vCPUs (AMD EPYC)."]}}